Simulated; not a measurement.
{"material": "amorphous Si₀.₇B₀.₃O₁.₃₅N₀.₃₄ on GaAs", "family": "amorphous insulators on silicon, germanium and other cubic channels", "design": {"channel": "GaAs", "host": "Si", "guest": "B", "share": 0.3, "nitrogen": 0.2}, "what": "one periodic stack of amorphous Si₀.₇B₀.₃O₁.₃₅N₀.₃₄ and GaAs(001), with two interfaces", "formula": "Ga48As40B18N22O90Si42", "method": "A stack is periodic, with two abrupt interfaces on GaAs(001), and has no native oxide, interlayer, hydrogen or fixed charge. Both of the channel's faces end in Ga. The insulator has just enough extra anions to take the electrons of the faces' cut bonds. The insulator was melted and quenched between the faces by the learned potential PET-MAD, with every mass set to 25 u, under restraints that keep the channel whole, its back bonds free of anions, the anions apart and the film unpolarised. Then r²SCAN relaxed it for up to about eight steps at one k-point, with the channel's inner planes held, and lined up the two sides by the potentials at their atoms. The insulator's edges are medians over 5 cells of the glass alone, which PET-MAD quenched and r²SCAN relaxed. They are from PBE0 with 1/ε∞ of exact exchange, in one snapshot of PET-MAD's zero-point and 300 K vibrations. The channel's edges are HSE06's at r²SCAN's lattice, with the valence edge raised as spin–orbit coupling raises r²SCAN's. The code is our DFT code, but for the channel's lattice and spin–orbit shift and the glass's ε∞, which are VASP's.", "check_against_measurements": {"summary": "This method failed its check, against internal photoemission from one group on 12 channels and photoemission from seven groups on silicon. Between channels, a change in the insulator's conduction edge over the channel's valence edge was 0.68 eV off (root mean square), where 0.5 was allowed and predicting no change gives 0.70. A change of insulator was 0.69 eV off for electrons, against 0.64, and 0.87 for holes, against 0.92. Without silica, both were about twice as far off as predicting no change. Against internal photoemission, the conduction edges of insulators other than silica lay 0.5 eV too low on silicon, on average, and 0.5 eV too high on germanium. Barriers for holes were 0.7 eV too high on average, and Al₂O₃'s and HfO₂'s on silicon 0.9 to 2.3 eV too high. Nine of the alloy channels weren't compared, SiGe among them. The channel's gap, which the barrier for electrons subtracts, is unchecked, as are the density, the permittivity and the bonds.", "properties": {}}, "caveats": ["The potential feels no long-range field, and it sets where the ions near the interface end up, and so the interface's dipole. Melting eight pairs again in r²SCAN moved their mean barriers by up to 0.7 eV, and the standard errors leave that out.", "A stack has a gap if r²SCAN gives it over 0.3 eV at its one k-point. The others are averaged in, and the mean is unsound if they are the majority.", "By our own rule, a cell is partly crystallised if its cations' strongest Bragg peak is over half a perfect crystal's. Glassy ones have 0.15 to 0.4 of it, and some lie between.", "The hybrid's gaps of these glasses can miss those of real films by about 2 eV either way. Silica's is 9.9 eV against a measured 8.9 (Afanas'ev and Stesmans, 2000)."], "this_stack": {"electron_barrier_ev": null, "hole_barrier_ev": null, "r2scan_gap_at_one_k_point_ev": 0.11}, "mean_of_all_stacks": {"electron_barrier_ev": null, "hole_barrier_ev": null, "percent_with_a_gap": 40.0}, "partly_crystallised": false, "strongest_bragg_peak_of_the_cations": 0.216, "mean_atom_of_the_channel_faces": {"bonds_to_insulator_anions": 1.812, "bonds_to_insulator_cations": 0.062, "bonds_along_the_face": 0.125, "share_with_under_four_bonds": 0.062}, "largest_force_left_ev_angstrom": 0.118, "quench_ps": 13.8, "structure_from_learned_potential": {"lattice_angstrom": [[11.336, 0.0, 0.0], [0.0, 11.336, 0.0], [0.0, 0.0, 33.291]], "sites_fractional": [["Ga", 0.9652, 0.9669, 0.426], ["Ga", 0.2651, 0.2731, 0.4337], ["Ga", 0.0111, 0.5131, 0.413], ["Ga", 0.2371, 0.7466, 0.4254], ["Ga", 0.5433, 0.0461, 0.4219], ["Ga", 0.8205, 0.2907, 0.4306], ["Ga", 0.5254, 0.5231, 0.4367], ["Ga", 0.8071, 0.8184, 0.422], ["As", 0.1363, 0.3686, 0.3808], ["As", 0.3835, 0.1452, 0.386], ["As", 0.1275, 0.8828, 0.3834], ["As", 0.3828, 0.6262, 0.3871], ["As", 0.641, 0.3846, 0.3911], ["As", 0.8851, 0.1328, 0.3846], ["As", 0.6399, 0.8926, 0.3808], ["As", 0.8807, 0.6488, 0.3804], ["Ga", 0.0047, 0.2514, 0.3401], ["Ga", 0.258, 0.0083, 0.3428], ["Ga", 0.0099, 0.7598, 0.3386], ["Ga", 0.2596, 0.5046, 0.342], ["Ga", 0.5115, 0.2652, 0.3434], ["Ga", 0.7591, 0.0131, 0.3393], ["Ga", 0.5052, 0.7553, 0.3434], ["Ga", 0.7531, 0.508, 0.3436], ["As", 0.125, 0.125, 0.298], ["As", 0.375, 0.375, 0.298], ["As", 0.125, 0.625, 0.298], ["As", 0.375, 0.875, 0.298], ["As", 0.625, 0.125, 0.298], ["As", 0.875, 0.375, 0.298], ["As", 0.625, 0.625, 0.298], ["As", 0.875, 0.875, 0.298], ["Ga", 0.0, 0.0, 0.2554], ["Ga", 0.25, 0.25, 0.2554], ["Ga", 0.0, 0.5, 0.2554], ["Ga", 0.25, 0.75, 0.2554], ["Ga", 0.5, 0.0, 0.2554], ["Ga", 0.75, 0.25, 0.2554], ["Ga", 0.5, 0.5, 0.2554], ["Ga", 0.75, 0.75, 0.2554], ["As", 0.125, 0.375, 0.2128], ["As", 0.375, 0.125, 0.2128], ["As", 0.125, 0.875, 0.2128], ["As", 0.375, 0.625, 0.2128], ["As", 0.625, 0.375, 0.2128], ["As", 0.875, 0.125, 0.2128], ["As", 0.625, 0.875, 0.2128], ["As", 0.875, 0.625, 0.2128], ["Ga", 0.0, 0.25, 0.1703], ["Ga", 0.25, 0.0, 0.1703], ["Ga", 0.0, 0.75, 0.1703], ["Ga", 0.25, 0.5, 0.1703], ["Ga", 0.5, 0.25, 0.1703], ["Ga", 0.75, 0.0, 0.1703], ["Ga", 0.5, 0.75, 0.1703], ["Ga", 0.75, 0.5, 0.1703], ["As", 0.125, 0.125, 0.1277], ["As", 0.375, 0.375, 0.1277], ["As", 0.125, 0.625, 0.1277], ["As", 0.375, 0.875, 0.1277], ["As", 0.625, 0.125, 0.1277], ["As", 0.875, 0.375, 0.1277], ["As", 0.625, 0.625, 0.1277], ["As", 0.875, 0.875, 0.1277], ["Ga", 0.0004, 0.9973, 0.0856], ["Ga", 0.2532, 0.2505, 0.0857], ["Ga", 0.9898, 0.505, 0.0831], ["Ga", 0.2562, 0.7429, 0.0876], ["Ga", 0.4965, 0.0026, 0.0874], ["Ga", 0.757, 0.2469, 0.0839], ["Ga", 0.5037, 0.4955, 0.083], ["Ga", 0.7476, 0.7509, 0.0842], ["As", 0.1273, 0.3749, 0.0434], ["As", 0.38, 0.1277, 0.0418], ["As", 0.1317, 0.8641, 0.0477], ["As", 0.3651, 0.6155, 0.0407], ["As", 0.6405, 0.3788, 0.0384], ["As", 0.8735, 0.1125, 0.0406], ["As", 0.6146, 0.8786, 0.0465], ["As", 0.8582, 0.623, 0.0376], ["Ga", 0.0304, 0.2205, 0.007], ["Ga", 0.2532, 0.9884, 0.0061], ["Ga", 0.0105, 0.7381, 0.0046], ["Ga", 0.2255, 0.5083, 0.9963], ["Ga", 0.5502, 0.2127, 0.0066], ["Ga", 0.7243, 0.9989, 0.9979], ["Ga", 0.4855, 0.756, 0.0057], ["Ga", 0.7557, 0.4844, 0.9823], ["O", 0.9293, 0.8797, 0.6854], ["N", 0.3869, 0.0089, 0.5209], ["Si", 0.2997, 0.5864, 0.6593], ["Si", 0.2303, 0.0665, 0.7093], ["N", 0.9878, 0.8253, 0.5792], ["N", 0.7409, 0.7339, 0.8089], ["Si", 0.4321, 0.6984, 0.8772], ["O", 0.2873, 0.7477, 0.7634], ["O", 0.681, 0.0885, 0.9033], ["B", 0.8474, 0.6664, 0.8188], ["O", 0.2984, 0.7874, 0.544], ["O", 0.9064, 0.8512, 0.8949], ["O", 0.6968, 0.1361, 0.8352], ["O", 0.698, 0.1728, 0.6934], ["O", 0.0937, 0.4854, 0.911], ["O", 0.62, 0.0566, 0.5292], ["O", 0.4462, 0.125, 0.7641], ["B", 0.2848, 0.2526, 0.5908], ["O", 0.2638, 0.1966, 0.5556], ["O", 0.8041, 0.36, 0.6538], ["B", 0.208, 0.4419, 0.9136], ["B", 0.0478, 0.0147, 0.5134], ["Si", 0.6405, 0.7955, 0.5686], ["O", 0.5764, 0.3198, 0.6311], ["N", 0.8754, 0.6142, 0.7801], ["Si", 0.5357, 0.5589, 0.6063], ["O", 0.8915, 0.6417, 0.8551], ["N", 0.8679, 0.4547, 0.5249], ["O", 0.009, 0.8482, 0.9664], ["N", 0.8979, 0.4347, 0.9556], ["O", 0.6139, 0.9175, 0.5925], ["N", 0.5728, 0.8134, 0.5232], ["Si", 0.0913, 0.2317, 0.6436], ["O", 0.783, 0.7915, 0.5625], ["Si", 0.7795, 0.6099, 0.6374], ["Si", 0.7883, 0.8566, 0.6819], ["Si", 0.6573, 0.8059, 0.939], ["O", 0.9986, 0.1447, 0.6191], ["O", 0.8454, 0.2357, 0.4821], ["O", 0.2931, 0.6043, 0.5049], ["Si", 0.7722, 0.1497, 0.7941], ["B", 0.5093, 0.2361, 0.6129], ["N", 0.9054, 0.4114, 0.7293], ["O", 0.0235, 0.2481, 0.9466], ["O", 0.2198, 0.1353, 0.7524], ["Si", 0.919, 0.1321, 0.5785], ["O", 0.5277, 0.7729, 0.8525], ["Si", 0.2344, 0.7748, 0.7193], ["Si", 0.654, 0.0483, 0.5807], ["O", 0.285, 0.4181, 0.4578], ["O", 0.2727, 0.4496, 0.9478], ["N", 0.9302, 0.6565, 0.5359], ["Si", 0.8013, 0.5779, 0.5412], ["O", 0.1002, 0.7274, 0.7076], ["B", 0.9041, 0.7615, 0.5581], ["O", 0.6345, 0.3626, 0.7069], ["Si", 0.3316, 0.2134, 0.7681], ["N", 0.1841, 0.9222, 0.7117], ["N", 0.4674, 0.2476, 0.519], ["O", 0.7311, 0.982, 0.6674], ["O", 0.2902, 0.5198, 0.773], ["O", 0.3501, 0.0179, 0.9213], ["O", 0.7707, 0.2531, 0.9371], ["Si", 0.3443, 0.1601, 0.5169], ["O", 0.4833, 0.6376, 0.7893], ["O", 0.2537, 0.3914, 0.8792], ["O", 0.3155, 0.2763, 0.8107], ["O", 0.5516, 0.9006, 0.9271], ["Si", 0.2424, 0.273, 0.8524], ["O", 0.3952, 0.2609, 0.6076], ["O", 0.889, 0.2599, 0.561], ["Si", 0.0568, 0.1004, 0.94], ["O", 0.1565, 0.9772, 0.5269], ["O", 0.4699, 0.5217, 0.7234], ["O", 0.1416, 0.6034, 0.4419], ["O", 0.6821, 0.6141, 0.5188], ["O", 0.2703, 0.4871, 0.6929], ["B", 0.2703, 0.0845, 0.9009], ["O", 0.3598, 0.7859, 0.9074], ["Si", 0.8966, 0.4618, 0.7751], ["B", 0.6811, 0.3647, 0.7846], ["O", 0.735, 0.8369, 0.7266], ["Si", 0.5384, 0.3873, 0.5264], ["Si", 0.5566, 0.5475, 0.761], ["O", 0.4189, 0.564, 0.633], ["O", 0.8864, 0.5616, 0.6636], ["O", 0.575, 0.4231, 0.7841], ["O", 0.5784, 0.6892, 0.5939], ["Si", 0.0676, 0.8545, 0.6869], ["Si", 0.2735, 0.9072, 0.5155], ["O", 0.0463, 0.4822, 0.5806], ["Si", 0.601, 0.1914, 0.5031], ["N", 0.578, 0.012, 0.7191], ["O", 0.6363, 0.4991, 0.945], ["N", 0.3173, 0.6634, 0.8427], ["B", 0.757, 0.6589, 0.773], ["O", 0.9758, 0.0579, 0.5429], ["Si", 0.9036, 0.909, 0.9402], ["O", 0.5724, 0.6723, 0.4503], ["Si", 0.3414, 0.6423, 0.792], ["O", 0.5606, 0.1333, 0.6016], ["N", 0.6715, 0.308, 0.5253], ["N", 0.576, 0.6994, 0.9633], ["Si", 0.8978, 0.3095, 0.9267], ["Si", 0.1184, 0.4381, 0.6196], ["O", 0.1124, 0.7498, 0.8621], ["B", 0.6986, 0.1549, 0.9365], ["B", 0.0562, 0.8457, 0.608], ["B", 0.2912, 0.7238, 0.5082], ["O", 0.9022, 0.1942, 0.8081], ["O", 0.1912, 0.5609, 0.6291], ["O", 0.7753, 0.4169, 0.8009], ["O", 0.2663, 0.1737, 0.4766], ["B", 0.6767, 0.2573, 0.723], ["O", 0.0174, 0.009, 0.4748], ["O", 0.994, 0.4113, 0.8079], ["N", 0.6955, 0.2493, 0.7649], ["N", 0.6356, 0.1208, 0.973], ["O", 0.5828, 0.8876, 0.7876], ["O", 0.3744, 0.0618, 0.7003], ["O", 0.3115, 0.169, 0.8765], ["O", 0.6911, 0.9348, 0.8554], ["B", 0.4649, 0.0669, 0.7283], ["O", 0.0862, 0.5956, 0.9803], ["O", 0.3129, 0.7134, 0.6829], ["O", 0.5125, 0.4648, 0.4878], ["N", 0.1897, 0.3048, 0.6126], ["O", 0.6761, 0.6115, 0.7468], ["O", 0.156, 0.1419, 0.6759], ["O", 0.1171, 0.8654, 0.6401], ["Si", 0.2086, 0.5219, 0.4768], ["B", 0.5676, 0.5939, 0.9375], ["Si", 0.4107, 0.8956, 0.9335], ["O", 0.7181, 0.7276, 0.9024], ["Si", 0.6445, 0.7226, 0.4877], ["O", 0.6453, 0.5276, 0.6443], ["O", 0.3531, 0.3181, 0.736], ["Si", 0.823, 0.3143, 0.5217], ["O", 0.3713, 0.8786, 0.981], ["O", 0.1014, 0.4787, 0.5052], ["Si", 0.0019, 0.5382, 0.9438], ["N", 0.0352, 0.3697, 0.6567], ["O", 0.6144, 0.159, 0.4565], ["O", 0.7825, 0.5749, 0.5906], ["O", 0.8989, 0.4274, 0.4363], ["O", 0.7629, 0.7853, 0.4728], ["O", 0.528, 0.4674, 0.5688], ["N", 0.9235, 0.0521, 0.938], ["Si", 0.638, 0.828, 0.8284], ["Si", 0.6675, 0.382, 0.6602], ["O", 0.9234, 0.6488, 0.9307], ["O", 0.7895, 0.0735, 0.5882], ["O", 0.4936, 0.594, 0.9031], ["N", 0.7682, 0.8787, 0.9619], ["O", 0.7719, 0.0244, 0.7697], ["B", 0.691, 0.053, 0.8648], ["B", 0.6665, 0.0571, 0.6914], ["Si", 0.5203, 0.9467, 0.5083], ["Si", 0.9765, 0.2922, 0.8342], ["Si", 0.9135, 0.4233, 0.6812], ["B", 0.2076, 0.7073, 0.8542], ["O", 0.1075, 0.24, 0.8428], ["O", 0.1376, 0.0974, 0.983], ["O", 0.7593, 0.7466, 0.6515], ["O", 0.5292, 0.9373, 0.4612], ["Si", 0.8609, 0.7182, 0.8943], ["O", 0.9175, 0.3144, 0.8786], ["Si", 0.0015, 0.5187, 0.5366], ["N", 0.2745, 0.8071, 0.4759], ["Si", 0.3439, 0.4579, 0.7325], ["Si", 0.6659, 0.9388, 0.753], ["O", 0.152, 0.069, 0.9058]]}, "structure_after_r2scan": {"lattice_angstrom": [[11.336, 0.0, 0.0], [0.0, 11.336, 0.0], [0.0, 0.0, 33.291]], "sites_fractional": [["Ga", 0.9553, 0.9616, 0.427], ["Ga", 0.247, 0.2694, 0.4341], ["Ga", 0.0051, 0.5125, 0.4129], ["Ga", 0.2237, 0.7444, 0.4282], ["Ga", 0.5295, 0.0404, 0.4219], ["Ga", 0.811, 0.2859, 0.4313], ["Ga", 0.5091, 0.52, 0.4367], ["Ga", 0.7976, 0.8169, 0.4251], ["As", 0.1316, 0.3678, 0.3796], ["As", 0.3754, 0.1445, 0.3854], ["As", 0.1222, 0.8819, 0.3832], ["As", 0.3719, 0.6265, 0.3869], ["As", 0.633, 0.3836, 0.3908], ["As", 0.88, 0.1295, 0.3841], ["As", 0.6331, 0.8894, 0.3816], ["As", 0.8712, 0.6478, 0.3815], ["Ga", 0.0002, 0.2486, 0.3403], ["Ga", 0.2554, 0.0067, 0.3433], ["Ga", 0.0053, 0.756, 0.3396], ["Ga", 0.2559, 0.503, 0.3414], ["Ga", 0.5082, 0.2605, 0.3434], ["Ga", 0.7552, 0.0082, 0.3398], ["Ga", 0.5017, 0.7525, 0.3443], ["Ga", 0.7507, 0.5046, 0.344], ["As", 0.125, 0.125, 0.298], ["As", 0.375, 0.375, 0.298], ["As", 0.125, 0.625, 0.298], ["As", 0.375, 0.875, 0.298], ["As", 0.625, 0.125, 0.298], ["As", 0.875, 0.375, 0.298], ["As", 0.625, 0.625, 0.298], ["As", 0.875, 0.875, 0.298], ["Ga", 0.0, 0.0, 0.2554], ["Ga", 0.25, 0.25, 0.2554], ["Ga", 0.0, 0.5, 0.2554], ["Ga", 0.25, 0.75, 0.2554], ["Ga", 0.5, 0.0, 0.2554], ["Ga", 0.75, 0.25, 0.2554], ["Ga", 0.5, 0.5, 0.2554], ["Ga", 0.75, 0.75, 0.2554], ["As", 0.125, 0.375, 0.2128], ["As", 0.375, 0.125, 0.2128], ["As", 0.125, 0.875, 0.2128], ["As", 0.375, 0.625, 0.2128], ["As", 0.625, 0.375, 0.2128], ["As", 0.875, 0.125, 0.2128], ["As", 0.625, 0.875, 0.2128], ["As", 0.875, 0.625, 0.2128], ["Ga", 0.0, 0.25, 0.1703], ["Ga", 0.25, 0.0, 0.1703], ["Ga", 0.0, 0.75, 0.1703], ["Ga", 0.25, 0.5, 0.1703], ["Ga", 0.5, 0.25, 0.1703], ["Ga", 0.75, 0.0, 0.1703], ["Ga", 0.5, 0.75, 0.1703], ["Ga", 0.75, 0.5, 0.1703], ["As", 0.125, 0.125, 0.1277], ["As", 0.375, 0.375, 0.1277], ["As", 0.125, 0.625, 0.1277], ["As", 0.375, 0.875, 0.1277], ["As", 0.625, 0.125, 0.1277], ["As", 0.875, 0.375, 0.1277], ["As", 0.625, 0.625, 0.1277], ["As", 0.875, 0.875, 0.1277], ["Ga", 0.0005, 0.9963, 0.085], ["Ga", 0.254, 0.2484, 0.0854], ["Ga", 0.9901, 0.5034, 0.0829], ["Ga", 0.2562, 0.7415, 0.087], ["Ga", 0.4973, 0.0011, 0.0869], ["Ga", 0.7574, 0.2444, 0.0837], ["Ga", 0.5028, 0.4942, 0.0825], ["Ga", 0.7492, 0.7479, 0.084], ["As", 0.1242, 0.3691, 0.0435], ["As", 0.378, 0.1239, 0.0412], ["As", 0.1278, 0.8589, 0.047], ["As", 0.3606, 0.6091, 0.0399], ["As", 0.6371, 0.3726, 0.0385], ["As", 0.8685, 0.1062, 0.0397], ["As", 0.6124, 0.8716, 0.0463], ["As", 0.8551, 0.6161, 0.0373], ["Ga", 0.025, 0.2165, 0.0068], ["Ga", 0.252, 0.9818, 0.0063], ["Ga", 0.0085, 0.7278, 0.0041], ["Ga", 0.2206, 0.4973, 0.995], ["Ga", 0.5501, 0.204, 0.0059], ["Ga", 0.7205, 0.9863, 0.9964], ["Ga", 0.4825, 0.7488, 0.0054], ["Ga", 0.7486, 0.4727, 0.9819], ["O", 0.8988, 0.8648, 0.6842], ["N", 0.3612, 0.0032, 0.5231], ["Si", 0.2675, 0.5732, 0.6594], ["Si", 0.2003, 0.0509, 0.7065], ["N", 0.9502, 0.8367, 0.5766], ["N", 0.728, 0.7188, 0.8073], ["Si", 0.4223, 0.6843, 0.8775], ["O", 0.2574, 0.7356, 0.7639], ["O", 0.6856, 0.0759, 0.9023], ["B", 0.8337, 0.6503, 0.817], ["O", 0.2725, 0.7811, 0.5476], ["O", 0.9028, 0.8375, 0.8946], ["O", 0.6601, 0.1163, 0.8338], ["O", 0.6579, 0.1579, 0.6929], ["O", 0.0832, 0.4633, 0.9121], ["O", 0.5932, 0.0498, 0.5287], ["O", 0.4125, 0.1058, 0.763], ["B", 0.2557, 0.238, 0.5888], ["O", 0.2311, 0.2024, 0.5507], ["O", 0.7642, 0.3423, 0.6522], ["B", 0.1955, 0.4161, 0.9143], ["B", 0.0322, 0.012, 0.5126], ["Si", 0.6066, 0.7867, 0.5687], ["O", 0.5225, 0.3153, 0.6339], ["N", 0.8573, 0.5928, 0.779], ["Si", 0.5015, 0.5483, 0.6053], ["O", 0.8831, 0.6313, 0.853], ["N", 0.8414, 0.4491, 0.524], ["O", 0.0089, 0.8342, 0.965], ["N", 0.8921, 0.4204, 0.9573], ["O", 0.5796, 0.9101, 0.5919], ["N", 0.5449, 0.8068, 0.5223], ["Si", 0.0634, 0.2157, 0.641], ["O", 0.7485, 0.7783, 0.5641], ["Si", 0.7448, 0.5946, 0.6369], ["Si", 0.7575, 0.8427, 0.6809], ["Si", 0.6543, 0.7913, 0.9387], ["O", 0.9757, 0.1283, 0.615], ["O", 0.8251, 0.231, 0.4825], ["O", 0.272, 0.5977, 0.5081], ["Si", 0.7391, 0.1352, 0.7937], ["B", 0.4793, 0.2196, 0.6135], ["N", 0.8743, 0.3895, 0.7274], ["O", 0.0175, 0.2357, 0.9463], ["O", 0.1887, 0.1255, 0.7486], ["Si", 0.8922, 0.1199, 0.5753], ["O", 0.5212, 0.7527, 0.8529], ["Si", 0.2031, 0.7611, 0.7196], ["Si", 0.6305, 0.0374, 0.5798], ["O", 0.2614, 0.4088, 0.4618], ["O", 0.2642, 0.4289, 0.9476], ["N", 0.9017, 0.6504, 0.5387], ["Si", 0.773, 0.5707, 0.5415], ["O", 0.0686, 0.7121, 0.709], ["B", 0.8717, 0.7583, 0.5589], ["O", 0.6036, 0.3498, 0.7071], ["Si", 0.302, 0.1993, 0.7653], ["N", 0.1523, 0.9069, 0.7098], ["N", 0.4424, 0.2396, 0.5171], ["O", 0.6996, 0.9682, 0.6667], ["O", 0.2734, 0.5077, 0.7729], ["O", 0.3495, 0.0083, 0.9195], ["O", 0.7646, 0.2398, 0.9396], ["Si", 0.3187, 0.1534, 0.5153], ["O", 0.4631, 0.6344, 0.7858], ["O", 0.2354, 0.3564, 0.8809], ["O", 0.2808, 0.2638, 0.8074], ["O", 0.5491, 0.8874, 0.9271], ["Si", 0.2176, 0.247, 0.8503], ["O", 0.3643, 0.2128, 0.605], ["O", 0.8543, 0.2505, 0.5622], ["Si", 0.0514, 0.0878, 0.9417], ["O", 0.1317, 0.9702, 0.5318], ["O", 0.4482, 0.5115, 0.7217], ["O", 0.1311, 0.5999, 0.4423], ["O", 0.6562, 0.6074, 0.5177], ["O", 0.2457, 0.4724, 0.693], ["B", 0.263, 0.0649, 0.8987], ["O", 0.3543, 0.7763, 0.9074], ["Si", 0.8721, 0.4404, 0.7736], ["B", 0.6533, 0.3526, 0.7836], ["O", 0.7067, 0.8229, 0.7258], ["Si", 0.512, 0.379, 0.525], ["Si", 0.5352, 0.5387, 0.7591], ["O", 0.3841, 0.5525, 0.6315], ["O", 0.8508, 0.5423, 0.6627], ["O", 0.55, 0.4163, 0.7838], ["O", 0.5438, 0.6793, 0.5933], ["Si", 0.0363, 0.8357, 0.6859], ["Si", 0.2486, 0.9012, 0.5191], ["O", 0.0179, 0.4683, 0.5798], ["Si", 0.5773, 0.1846, 0.5024], ["N", 0.5461, 0.9931, 0.7187], ["O", 0.6268, 0.4853, 0.9455], ["N", 0.3067, 0.6489, 0.843], ["B", 0.7404, 0.6411, 0.7719], ["O", 0.948, 0.0601, 0.5364], ["Si", 0.9008, 0.8948, 0.94], ["O", 0.5567, 0.6692, 0.449], ["Si", 0.3218, 0.6324, 0.7912], ["O", 0.558, 0.1338, 0.6039], ["N", 0.6455, 0.3019, 0.5246], ["N", 0.5721, 0.6867, 0.9636], ["Si", 0.8899, 0.2966, 0.9273], ["Si", 0.0879, 0.4234, 0.6189], ["O", 0.1054, 0.6987, 0.8763], ["B", 0.6942, 0.141, 0.9363], ["B", 0.0201, 0.8347, 0.6062], ["B", 0.2672, 0.7171, 0.5118], ["O", 0.8688, 0.1762, 0.8099], ["O", 0.1558, 0.5472, 0.6306], ["O", 0.7503, 0.401, 0.7997], ["O", 0.2476, 0.1585, 0.4733], ["B", 0.6419, 0.2425, 0.7228], ["O", 0.0248, 0.0065, 0.4725], ["O", 0.9702, 0.3868, 0.8057], ["N", 0.6633, 0.236, 0.7647], ["N", 0.6271, 0.1054, 0.9718], ["O", 0.5632, 0.8732, 0.7889], ["O", 0.3444, 0.0438, 0.6985], ["O", 0.2934, 0.1374, 0.8685], ["O", 0.6816, 0.9176, 0.8556], ["B", 0.433, 0.048, 0.7273], ["O", 0.0806, 0.5839, 0.9797], ["O", 0.2814, 0.699, 0.6835], ["O", 0.4893, 0.4586, 0.4865], ["N", 0.1659, 0.293, 0.6127], ["O", 0.6583, 0.5964, 0.7457], ["O", 0.1259, 0.1238, 0.6727], ["O", 0.0831, 0.8343, 0.6387], ["Si", 0.1888, 0.5173, 0.4791], ["B", 0.5589, 0.5809, 0.9379], ["Si", 0.408, 0.8857, 0.9329], ["O", 0.7138, 0.7135, 0.9019], ["Si", 0.6229, 0.7193, 0.4877], ["O", 0.6103, 0.5152, 0.6438], ["O", 0.3346, 0.3052, 0.7347], ["Si", 0.7968, 0.3083, 0.522], ["O", 0.3692, 0.8726, 0.9808], ["O", 0.0747, 0.481, 0.505], ["Si", 0.9946, 0.5243, 0.944], ["N", 0.0003, 0.3509, 0.654], ["O", 0.5978, 0.1525, 0.4562], ["O", 0.7473, 0.5601, 0.5902], ["O", 0.9042, 0.4124, 0.4354], ["O", 0.7423, 0.7851, 0.4747], ["O", 0.4959, 0.4563, 0.5678], ["N", 0.9183, 0.0385, 0.9399], ["Si", 0.6267, 0.8127, 0.8279], ["Si", 0.6283, 0.3687, 0.6599], ["O", 0.9137, 0.6319, 0.9299], ["O", 0.7689, 0.0495, 0.5846], ["O", 0.4807, 0.5806, 0.9048], ["N", 0.766, 0.8623, 0.9621], ["O", 0.7438, 0.0127, 0.7679], ["B", 0.6757, 0.0362, 0.8642], ["B", 0.6318, 0.0408, 0.6907], ["Si", 0.4918, 0.9405, 0.5079], ["Si", 0.9516, 0.2716, 0.8339], ["Si", 0.8777, 0.4029, 0.6787], ["B", 0.1976, 0.6744, 0.86], ["O", 0.0807, 0.2149, 0.8429], ["O", 0.1315, 0.0901, 0.9849], ["O", 0.7279, 0.7315, 0.651], ["O", 0.4961, 0.9345, 0.4606], ["Si", 0.8563, 0.7046, 0.8932], ["O", 0.8997, 0.3016, 0.8789], ["Si", 0.9736, 0.514, 0.5368], ["N", 0.2503, 0.801, 0.4796], ["Si", 0.3238, 0.4453, 0.7318], ["Si", 0.6385, 0.9245, 0.7523], ["O", 0.1472, 0.0527, 0.9085]]}, "definitions": "The barrier for holes is the channel's valence edge less the insulator's, and that for electrons is the insulator's conduction edge less the channel's. By our own rule, the glass's valence edge passes over one filled level for every 20 anions, which in oxides usually puts it 0.2 to 0.7 eV under the highest, and with nitrogen can put it further. Its conduction edge passes over up to as many empty levels that are spread over fewer than ten atoms.", "notes_on_the_results": {"why_null": "Most of this design's stacks have no gap, so charge can cross their interfaces and pin the line-up. The mean barriers are left null, as are those of each stack with no gap."}, "run_times": ["r²SCAN and HSE06 on the channel's crystal in our DFT code (8 atoms): 46 s on 16 vCPUs (Intel Xeon).", "melt, quench and vibrations of the glass with PET-MAD, 6 runs (126 atoms): 1,902 to 2,313 s each on 4 vCPUs (AMD EPYC, Intel Xeon).", "r²SCAN relaxation of the glass in our DFT code, with no result: 1,329 s on 16 vCPUs (Intel Xeon).", "r²SCAN relaxation of the glass in our DFT code, 5 runs (126 atoms): 247 to 482 s each on 16 vCPUs (Intel Xeon).", "levels of the glass in our DFT code, once with HSE06 and twice with dielectric-dependent PBE0, 5 runs (126 atoms): 265 to 367 s each on 16 vCPUs (AMD EPYC, Intel Xeon).", "melt and quench of the insulator on the channel with PET-MAD, 10 runs (260 atoms): 509 to 1,192 s each on 16 vCPUs (AMD EPYC, Intel Xeon).", "r²SCAN relaxation of the stack in our DFT code, 10 runs (260 atoms): 270 to 664 s each on 16 vCPUs (Intel Xeon)."]}